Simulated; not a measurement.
{"formula": "EuSbBS4", "space_group": "Pnma", "property": "Mössbauer parameters", "of": {"nucleus": "121Sb"}, "method": {"name": "r²SCAN", "program": "dft", "known_error": "In our tests its isomer shifts missed 16 measured ones by 0.5 mm/s on average, and its quadrupole couplings missed 83 measured ones of various elements, three of them Sb's, by 10% in the median."}, "notes": ["The parameters are for atoms at rest. Velocities are for the γ ray of 37.13 keV. The coupling is eQVzz, for the ground level's tabulated quadrupole moment Q of −543 mb (Stone, IAEA, INDC(NDS)-0833, 2021).", "The hyperfine field rests on the calculated magnetic order, leaves out its orbital and dipolar parts, and isn't given as a value. At Sb in Pd₂MnSb it was 15% too large (Phys. Rev. C 13, OSTI 7362589).", "The isomer shift is against InSb, from the density at the nucleus by a straight line that is fitted to the measured shifts of 16 sites. In our tests that line put InSb itself at +0.47 mm/s, and not at zero. How well it ranks similar crystals hasn't been tested.", "Spin–orbit coupling is left out, which can move the gradients at and beside Eu and Sb. In our tests it moved some heavy elements' by next to nothing, and Bi's in Bi₂Se₃ by over half.", "The gradients are those of the magnetic state, whose order, uneven filling of the orbitals or slight distortion can give a site a gradient or an asymmetry that the structure's symmetry forbids.", "The remaining notes are on the crystal's structure and ground state.", "r²SCAN can make the volume of a compound of divalent Eu 5% too small.", "r²SCAN puts europium's filled 4f states too high, so the real gap may be much wider than r²SCAN's.", "The ground state's two gaps alone don't show whether spin–orbit coupling has inverted the bands.", "With spin–orbit coupling a gap in r²SCAN is usually too narrow, unless the bands are inverted, so it needn't be nearer the real one than the gap without.", "r²SCAN can choose the wrong magnetic order, or give one to a crystal that really has none."], "values": {"sites": {"Sb": {"isomer_shift_mm_per_s": -4.37, "quadrupole_coupling_mm_per_s": 12.57, "Vzz_1e21_V_per_m2": -28.7, "asymmetry": 0.43, "Vzz_axis": "at 32° to its shortest bond (to S)", "contact_hyperfine_field_T": null}}}, "structure": {"cell": {"a": 9.33, "b": 6.182, "c": 11.283}, "sites": [["Eu", "4c", 0.0056, 0.25, 0.166], ["Sb", "4c", 0.1922, 0.25, 0.5494], ["B", "4c", 0.3084, 0.25, 0.9517], ["S", "4c", 0.3157, 0.25, 0.1105], ["S", "4c", 0.444, 0.25, 0.5915], ["S", "8d", 0.1989, 0.0015, 0.3697]], "relaxed_in": "r²SCAN", "starting_structure": "a guess, made by putting other elements into another crystal's structure, and relaxing or resizing it with learned potentials"}, "ground_state": {"method": "r²SCAN", "program": "dft", "energy_above_hull_meV_per_atom": 4, "magnetic_order": "ferromagnetic"}, "notes_on_the_results": {"notes": ["At Sb the calculation gives a contact hyperfine field of +0.4 T, counted as positive along the crystal's net spin moment.", "By Löwdin's projections, Sb's valence shell holds 1.80 s and 2.41 p electrons, of which the p orbital along the axis of Vzz holds 0.96 electrons, and the two across it 0.72 each on average. These counts move charge from anions to cations, so they compare only between sites with like neighbours, and to about 0.03 electron. In our tests such counts followed large changes of a gradient, but not always those of about 10%. In a few test crystals an s electron was worth about −19 mm/s of shift, and a p electron +1."]}, "run_times": {"this_property": ["r²SCAN single point with electric field gradients (28 atoms, 64 k-points, spin-polarised): 2.0 min on 16 vCPUs (Intel Xeon).", "r²SCAN single point (28 atoms, 64 k-points, spin-polarised): 2.5 min on 16 vCPUs (Intel Xeon).", "Together these used 73 vCPU-minutes."]}}